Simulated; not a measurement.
{"formula": "CuRhSnS4", "space_group": "Imma", "property": "Seebeck coefficient against doping and temperature", "of": {"carriers": "holes"}, "method": {"name": "Boltzmann equation at a constant relaxation time, on HSE06's bands with spin–orbit coupling", "program": "The DFT code and BoltzTraP2 26.3.1", "known_error": "In our tests on 16 doped crystals with gaps under 1 eV in r²SCAN, it missed 66 measured coefficients by 20 μV/K in the median, and nine in ten by under 70. Our tests had bands that were fitted to HSE06's levels at fewer k-points."}, "notes": ["Each mass is that of one parabolic band with as many holes and the same conductivity or Seebeck coefficient.", "The values without an axis are for grains of all orientations side by side.", "While one sign of carrier conducts, the coefficient depends on how the relaxation time changes with energy, and not on its length. The second set of values has scattering in proportion to the density of states, which in doped crystals missed measurements by more, nearly always falling short, and sometimes had the wrong sign.", "Doping only moves the Fermi level in the static crystal's bands, which is crude at 10²¹ per cm³. Phonon drag and polarons are left out, and whether the crystal can be so doped or so heated isn't calculated.", "The remaining notes are on the crystal's structure and ground state.", "r²SCAN puts Cu's and Ag's filled d levels too high, so such a compound's gap is typically 0.6 to 1.1 eV too narrow, and can close."], "structure": {"cell": {"a": 7.175, "b": 7.209, "c": 10.108}, "sites": [["Cu", "4e", 0, 0.25, 0.6304], ["Rh", "4c", 0.25, 0.25, 0.25], ["Sn", "4a", 0, 0, 0], ["S", "8h", 0, 0.0265, 0.2498], ["S", "8i", 0.2487, 0.25, 0.4864]], "relaxed_in": "r²SCAN", "starting_structure": "a calculated one from the Alexandria database"}, "values": {"net_doping_per_cm3": [1e+18, 1e+19, 1e+20, 1e+21], "seebeck_coefficient_microvolt_per_K": {"300 K": [603, 406, 220, 96], "600 K": [727, 529, 334, 165], "900 K": [789, 592, 395, 208]}, "seebeck_coefficient_with_scattering_by_density_of_states_microvolt_per_K": {"300 K": [520, 323, 141, 32], "600 K": [635, 437, 244, 88], "900 K": [698, 509, 313, 139]}, "seebeck_coefficient_by_axis_microvolt_per_K": {"a": {"300 K": [583, 386, 198, 76], "600 K": [700, 502, 308, 145], "900 K": [768, 571, 375, 193]}, "b": {"300 K": [633, 436, 245, 100], "600 K": [743, 544, 349, 171], "900 K": [798, 601, 404, 214]}, "c": {"300 K": [614, 417, 236, 117], "600 K": [748, 550, 356, 179], "900 K": [804, 606, 409, 218]}}, "conductivity_over_relaxation_time_1e18_per_ohm_m_s": {"300 K": [0.025, 0.25, 2.3, 17], "600 K": [0.018, 0.18, 1.8, 15], "900 K": [0.015, 0.15, 1.5, 13]}, "conductivity_over_relaxation_time_by_axis_1e18_per_ohm_m_s": {"a": {"300 K": [0.038, 0.38, 3.4, 19], "600 K": [0.022, 0.22, 2.1, 16], "900 K": [0.016, 0.16, 1.6, 14]}, "b": {"300 K": [0.018, 0.18, 1.8, 16], "600 K": [0.016, 0.16, 1.6, 14], "900 K": [0.014, 0.14, 1.4, 13]}, "c": {"300 K": [0.019, 0.19, 1.8, 16], "600 K": [0.016, 0.16, 1.6, 15], "900 K": [0.014, 0.14, 1.4, 13]}}, "undoped_seebeck_coefficient_microvolt_per_K": {"900 K": -584}, "undoped_seebeck_coefficient_with_scattering_by_density_of_states_microvolt_per_K": {"900 K": -845}, "undoped_seebeck_coefficient_by_axis_microvolt_per_K": {"a": {"900 K": -532}, "b": {"900 K": -619}, "c": {"900 K": -599}}, "undoped_conductivity_over_relaxation_time_1e18_per_ohm_m_s": {"900 K": 0.00073}, "undoped_conductivity_over_relaxation_time_by_axis_1e18_per_ohm_m_s": {"a": {"900 K": 0.00072}, "b": {"900 K": 0.00075}, "c": {"900 K": 0.00074}}, "undoped_carriers_of_each_sign_per_cm3": {"900 K": 1e+16}, "fermi_level_below_the_valence_band_top_eV": {"300 K": [-0.11, -0.05, 0.01, 0.12], "600 K": [-0.3, -0.18, -0.06, 0.09], "900 K": [-0.52, -0.34, -0.16, 0.04]}, "conductivity_mass_in_electron_masses": {"300 K": [1.1, 1.1, 1.2, 1.7], "600 K": [1.6, 1.6, 1.6, 1.9], "900 K": [1.9, 1.9, 1.9, 2.1]}, "seebeck_mass_in_electron_masses": {"300 K": [2.3, 2.4, 2.5, 3.4], "600 K": [3.0, 3.1, 3.1, 3.5], "900 K": [3.3, 3.3, 3.3, 3.4]}, "highest_power_factor_over_relaxation_time_1e10_W_per_m_K2_s": {"300 K": 16, "600 K": 41, "900 K": 58}, "doping_at_that_power_factor_per_cm3": {"300 K": 1e+21, "600 K": 1e+21, "900 K": 1e+21}, "seebeck_coefficient_at_that_power_factor_microvolt_per_K": {"300 K": 96, "600 K": 165, "900 K": 208}, "with_a_coefficient_of_at_least_100_microvolt_per_K": {"highest_power_factor_over_relaxation_time_1e10_W_per_m_K2_s": {"300 K": 15}, "doping_at_that_power_factor_per_cm3": {"300 K": 9e+20}, "seebeck_coefficient_at_that_power_factor_microvolt_per_K": {"300 K": 101}}, "gap_of_these_bands_eV": 1.55}, "ground_state": {"method": "r²SCAN", "program": "dft", "energy_above_hull_meV_per_atom": 0, "magnetic_order": "none"}, "notes_on_the_results": {"notes": ["HSE06's levels were calculated at every k-point. A rough fit to them, from r²SCAN's bands, served only to choose the first of those k-points.", "The bands have a gap of 1.55 eV, against a gap of 0.86 eV in r²SCAN with spin–orbit coupling.", "Within 0.3 eV of their top, the valence bands have maxima at a point near k = (0, 0, 0.22) (2 valleys), at a point near k = (0.28, 0, 0) (2 valleys, 0.02 eV lower), at a point near k = (0.18, 0, 0.18) (4 valleys, 0.10 eV lower), at Γ (one valley, 0.10 eV lower) and further off at other points. Here k is in the reciprocal axes of the conventional cell. Valleys with a barrier of under 15 meV between them count as one. Where two bands cross, the interpolation can make the crossing look like a valley.", "The sums count the calculated bands' states within 1.2 eV of the band edges, with BoltzTraP2's limit on the Fermi function's argument (fd._FD_XMAX) set to 60. For the second set, our script finds the mean squared velocity at each energy in bins of 0.005 meV, on up to eight randomly shifted k-meshes.", "BoltzTraP2 interpolated the bands from 221 k-points that symmetry leaves distinct, and misses further points near the edges by about 3 meV. As a check, the sums were repeated with those further points in the interpolation, with other random shifts. That changes the given tables of Seebeck coefficients and conductivities by 3% or less, with a coefficient's size taken as at least 86 μV/K and at most 500.", "The undoped values hang on the gap, and the coefficient above all on the assumption that electrons and holes have the same relaxation time. At 900 K they hold only for a perfect crystal, since a real one's defects can outnumber so few carriers. At 300 and 600 K so few carriers cross the gap that they aren't given.", "The highest power factor is sought among the dopings of 10¹⁷ to 10²¹ per cm³ that give the coefficient the carriers' own sign, and leave the Fermi level within 0.5 eV of the gap. At 300, 600 and 900 K it is still rising at one of those limits. At 300 K its coefficient is under 100 μV/K in size, so the carriers' own conduction of heat would leave a poor thermoelectric."]}, "run_times": {"this_property": ["r²SCAN+SOC single point with band energies, 9 runs (14 atoms, 4×4×4 k-mesh): from 11 s (bands at 6 k-points) to 45 s (bands at 88 k-points) on 16 vCPUs (AMD EPYC), summing to 4.1 min.", "Gaussian-process model of a hybrid's correction to the bands, 4 runs: 2 s each on 4 vCPUs (Intel Xeon), summing to 8 s.", "HSE06+SOC single point with band energies, 3 runs (14 atoms, 16 k-points, light settings): from 1.9 min (bands at 12 k-points) to 2.5 min (bands at 18 k-points) on 16 vCPUs (AMD EPYC), summing to 6.4 min.", "HSE06+SOC single point with band energies, 5 runs (14 atoms, 16 k-points, light settings): from 2.2 min (bands at 7 k-points) to 24 min (bands at 87 k-points) on 16 vCPUs (Intel Xeon), summing to 62 min.", "BoltzTraP2, band interpolation and Boltzmann transport, 2 runs (14 atoms, 11 bands): 22 s (221 irreducible k-points) and 22 s (257 irreducible k-points) on 4 vCPUs (Intel Xeon).", "BoltzTraP2, band interpolation and search for valleys (14 atoms, 11 bands, 221 irreducible k-points): 2 s on 4 vCPUs (Intel Xeon).", "Together these used 19 vCPU-hours."]}}